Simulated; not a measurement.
{"formula": "Pd5PtCu6", "space_group": "C2/m", "property": "orbital make-up of the electronic states", "method": {"name": "r²SCAN, with Löwdin's projections of the states", "program": "our DFT code", "known_error": "In our tests on 61 crystals, our DFT code and VASP agreed within 0.05 eV on a centre and 1 point on a share nine times in ten, but another choice of orbitals often changes a share by 10 to 60% of itself, and typically moves a centre by 0.1 eV, or by 0.3 for an early metal's d and 0.7 for a metal's p."}, "notes": ["Our DFT code projects the states on free atoms' orbitals, made orthogonal by Löwdin's method, and our own script averages over energy, so counts and shares are approximate.", "A shell's centre is the mean energy of the middle 80% of its filled states, over all its element's atoms, and its marks are the means around their 10% and 90% points. Its count includes its share of the bonds, so a formally empty shell has one too.", "Energies are from the Fermi level, and states are counted down to −12 eV. A shell may have gaps between its marks, so its centre is a mean and needn't be a level. Weight in a distant band can pull a mark far out, and the centre too.", "Densities of states are of both spins, and are converged to about 5%, except beside narrow peaks and in dips. Those at the Fermi level are averaged over about 0.1 eV, so beside a steep edge they take in its tail.", "The rest of the states lies in shells that aren't named, such as most elements' outer s, or in no orbital, as between the atoms. Most metals' empty p shells aren't projected on, so their neighbours' counts and shares take in part of that weight.", "These states are calculated without spin–orbit coupling, which would split Pt 5d."], "caution": "The crystal's structure or ground state is in some doubt; see the notes after the results.", "values": {"filled_shells": {"Pd 4d": {"electrons_per_atom": 9.4, "centre_eV": -2.87, "lower_mark_eV": -5.0, "upper_mark_eV": -0.8}, "Pt 5d": {"electrons_per_atom": 9.1, "centre_eV": -3.19, "lower_mark_eV": -5.4, "upper_mark_eV": -0.7}, "Cu 3d": {"electrons_per_atom": 9.8, "centre_eV": -2.26, "lower_mark_eV": -3.9, "upper_mark_eV": -1.0}}, "states_at_the_fermi_level_per_eV_per_atom": 0.43, "mean_states_per_eV_per_atom_in_ranges_from_the_fermi_level": {"−1.5 to 0 eV": 1.61, "−0.3 to 0 eV": 0.5, "0 to 0.3 eV": 0.37, "0 to 1.5 eV": 0.31}, "shares_at_the_fermi_level_percent": {"Pd 4d": 54, "Pt 5d": 13, "Cu 3d": 11, "the rest": 21}, "states_at_the_fermi_level_per_eV_per_atom_of_its_element": {"Pd 4d": 0.56, "Pt 5d": 0.67, "Cu 3d": 0.097}}, "structure": {"cell": {"a": 4.691, "b": 8.125, "c": 8.586, "beta": 100.53}, "sites": [["Pd", "2a", 0, 0, 0], ["Pd", "4g", 0, 0.3331, 0], ["Pd", "4h", 0, 0.1667, 0.5], ["Pt", "2d", 0, 0.5, 0.5], ["Cu", "4i", 0.2527, 0, 0.7506], ["Cu", "8j", 0.2493, 0.3344, 0.7506]], "relaxed_in": "r²SCAN", "starting_structure": "a calculated one from the Alexandria database"}, "ground_state": {"method": "r²SCAN", "program": "our DFT code", "energy_above_hull_meV_per_atom": 33, "magnetic_order": "none"}, "notes_on_the_results": {"notes": ["Within 1.5 eV of the Fermi level the density of states, per eV and atom and averaged over about 0.1 eV, is highest (2.43) at −1.15 eV. Within 1.5 eV of the Fermi level it is lowest (0.29) at +0.85 eV.", "The remaining notes are on the crystal's structure and ground state.", "Another structure of this formula, one from Alexandria in space group Cmmm, lies 28 meV per atom below the crystal."]}, "run_times": {"this_property": ["Our DFT code, r²SCAN single point with density of states (12 atoms, 405 k-points, 2,048-point k-mesh for the density of states): 82 s on 16 vCPUs (Intel Xeon)."]}}